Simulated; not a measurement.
{"series": "Core levels after adsorption of OHx on bare TiN(100)", "what_changes": "the number of H", "about": "These values are gathered from the members' own records, and the series may have further members that aren't given here. A pair of members is compared in the methods that have both. The methods disagree on it if two put it in opposite orders, each by more than any stated margin, and it's otherwise too close to tell if one is within that margin. Signs are counted likewise. A percentage is null where the mean size is within the margin. Agreement between methods doesn't show that they're right.", "quantities": [{"quantity": "O 1s binding energy from the Fermi level, in eV", "methods_and_checks": ["Plane-wave PAW DFT in VASP 6.6.1, as the difference of total energies with and without a core hole, corrected on a surface for the hole's periodic images. Each functional takes the same structure, which r²SCAN+rVV10 in our DFT code relaxed, mostly from a learned potential's proposal. Each element's binding energies are tied to one measured line, so the functionals' agreement on their size shows little, and it's their changes between members that test them. The runs have a frozen core, and on our test molecules r²SCAN's 2p shifts of Al, Si, P and S were on average 6 to 7% larger than all-electron PySCF's, by up to 0.6 eV, and some metals' were off by as large a share or more. A small shift whose initial- and final-state parts nearly cancel can be off by a larger one. A member with unlike atoms of an element gives the sort that its note names. Unless the quantity names an element, that atom can be of another element from one member to the next, as the one that binds comes first. Outside metals each face has its own zero, its vacuum level, so a change of binding energy between faces includes that of their potentials, and spectra wouldn't show it as it stands. Members can differ in their site and coverage, and their own records have the known errors."], "members": [{"member": "O", "note": "1s of O, bonded to Ti of the surface; its sort is unchecked against measurements", "r²SCAN": 528.96, "RPBE": 528.99, "PBEsol": 529.09}, {"member": "OH", "note": "1s of O in OH, bonded to H, and to Ti of the surface; its sort is unchecked against measurements", "r²SCAN": 531.18, "RPBE": 531.08, "PBEsol": 531.12}, {"member": "H2O", "note": "1s of O in H2O, bonded to 2 H, and to Ti of the surface; its sort is unchecked against measurements", "r²SCAN": 534.26, "RPBE": 534.08, "PBEsol": 534.08}], "agreement": {"margin": 0.1, "all methods": {"on_each_member's_sign": {"agree": 3, "disagree": 0}, "on_each_pair's_order": {"agree": 3, "disagree": 0}}, "RPBE against r²SCAN": {"on_each_member's_sign": {"agree": 3, "disagree": 0}, "on_each_pair's_order": {"agree": 3, "disagree": 0}, "mean_difference": -0.0833, "mean_absolute_difference_as_percent_of_the_mean_size": 0.0, "mean_absolute_difference_in_changes_between_members_as_percent_of_their_mean_size": 4.0}, "PBEsol against r²SCAN": {"on_each_member's_sign": {"agree": 3, "disagree": 0}, "on_each_pair's_order": {"agree": 3, "disagree": 0}, "mean_difference": -0.0367, "mean_absolute_difference_as_percent_of_the_mean_size": 0.0, "mean_absolute_difference_in_changes_between_members_as_percent_of_their_mean_size": 5.8}}}, {"quantity": "shift from the substrate's own line, of a surface atom that the species has changed, in eV", "methods_and_checks": ["Plane-wave PAW DFT in VASP 6.6.1, as the difference of total energies with and without a core hole, corrected on a surface for the hole's periodic images. Each functional takes the same structure, which r²SCAN+rVV10 in our DFT code relaxed, mostly from a learned potential's proposal. Each element's binding energies are tied to one measured line, so the functionals' agreement on their size shows little, and it's their changes between members that test them. The runs have a frozen core, and on our test molecules r²SCAN's 2p shifts of Al, Si, P and S were on average 6 to 7% larger than all-electron PySCF's, by up to 0.6 eV, and some metals' were off by as large a share or more. A small shift whose initial- and final-state parts nearly cancel can be off by a larger one. A member with unlike atoms of an element gives the sort that its note names. Unless the quantity names an element, that atom can be of another element from one member to the next, as the one that binds comes first. Outside metals each face has its own zero, its vacuum level, so a change of binding energy between faces includes that of their potentials, and spectra wouldn't show it as it stands. Members can differ in their site and coverage, and their own records have the known errors."], "members": [{"member": "O", "note": "2p3/2 of surface Ti bonded to 5 N, and to O of the species; its sort is unchecked against measurements", "r²SCAN": 0.35, "RPBE": 0.27, "PBEsol": 0.22}, {"member": "OH", "note": "2p3/2 of surface Ti bonded to 5 N, and to O of the species; its sort is unchecked against measurements", "r²SCAN": 0.85, "RPBE": 0.74, "PBEsol": 0.73}, {"member": "H2O", "note": "2p3/2 of surface Ti bonded to 5 N, and to O of the species; its sort is unchecked against measurements", "r²SCAN": 0.14, "RPBE": 0.11, "PBEsol": 0.11}], "agreement": {"margin": 0.1, "all methods": {"on_each_member's_sign": {"agree": 3, "disagree": 0}, "on_each_pair's_order": {"agree": 3, "disagree": 0}}, "RPBE against r²SCAN": {"on_each_member's_sign": {"agree": 3, "disagree": 0}, "on_each_pair's_order": {"agree": 3, "disagree": 0}, "mean_difference": -0.0733, "mean_absolute_difference_as_percent_of_the_mean_size": 16.4, "mean_absolute_difference_in_changes_between_members_as_percent_of_their_mean_size": 11.3}, "PBEsol against r²SCAN": {"on_each_member's_sign": {"agree": 3, "disagree": 0}, "on_each_pair's_order": {"agree": 3, "disagree": 0}, "mean_difference": -0.0933, "mean_absolute_difference_as_percent_of_the_mean_size": 20.9, "mean_absolute_difference_in_changes_between_members_as_percent_of_their_mean_size": 14.1}}}]}